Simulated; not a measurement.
{"formula": "K2Si4O9", "space_group": "P6_3/m", "property": "phonon spectrum", "method": {"name": "harmonic phonons by finite displacements in r²SCAN", "program": "The DFT code for the forces and phonopy 4.13 for the interpolation, with our own scripts for the force constants and sums", "known_error": "In our tests of r²SCAN on insulators without moments, the highest optical frequency at Γ, without any longitudinal shift, was typically 1.3% from the measured one (91 crystals) and the entropy at 298 K 1.2% (62), with nine in ten within about 6 and 4%, but one soft polar mode was 30% too low."}, "notes": ["The force constants are from frozen waves at 4 distinct wavevectors, on a superlattice that is at least 13 Å across.", "The LO–TO splitting is from Born charges and ε∞ found by perturbation theory with r²SCAN.", "The sums over the modes are given whether or not the crystal survives to each temperature, and leave out anharmonicity and thermal expansion.", "An instability between the calculated wavevectors could be missed, as could a weak one to a uniform strain.", "The Debye temperature is that of a Debye spectrum with the same mean frequency, and can lie far from the usual one, which rests on the sound waves.", "The dispersion's lines are in the reciprocal axes of the conventional cell, and run from Γ up to the wave that doubles the primitive cell. A point with * is interpolated, which is least sure for the lowest branches, and can make a real mode imaginary. At ζ = 0 the longitudinal modes have their shift for that direction.", "The remaining notes are on the crystal's structure and ground state.", "The measured crystal that matches it was made under high pressure, and may be only metastable at normal pressure.", "The gap in r²SCAN is typically 20 to 30% too narrow, by our tests."], "values": {"has_imaginary_modes": false, "highest_frequency_cm-1": 1205, "optical_frequencies_at_gamma_cm-1": [91, 91, 109, 109, 114, 120, 120, 131, 132, 133, 133, 135, 135, 145, 156, 179, 179, 198, 198, 200, 248, 248, 249, 249, 254, 262, 265, 265, 297, 297, 301, 301, 323, 367, 377, 403, 403, 404, 408, 408, 418, 434, 434, 445, 448, 448, 463, 463, 474, 474, 481, 522, 522, 544, 544, 561, 561, 566, 576, 624, 630, 630, 641, 648, 711, 731, 731, 738, 738, 939, 939, 941, 943, 986, 986, 1014, 1014, 1017, 1017, 1030, 1030, 1038, 1052, 1070, 1070, 1105, 1205], "frequencies_at_zone_boundary_cm-1": {"M": [45, 76, 81, 107, 108, 110, 111, 114, 119, 122, 122, 127, 131, 131, 132, 146, 146, 156, 160, 162, 193, 209, 218, 221, 241, 246, 252, 255, 256, 263, 275, 300, 314, 314, 320, 328, 334, 354, 371, 381, 400, 401, 403, 426, 427, 447, 448, 452, 461, 462, 485, 494, 506, 511, 517, 538, 547, 555, 555, 567, 586, 588, 615, 623, 634, 635, 666, 666, 716, 723, 749, 774, 939, 941, 942, 954, 983, 1014, 1015, 1016, 1031, 1037, 1037, 1051, 1051, 1071, 1078, 1080, 1107, 1185], "A": [79, 79, 79, 79, 116, 116, 119, 119, 119, 119, 134, 134, 142, 142, 142, 142, 155, 155, 177, 177, 177, 177, 237, 237, 243, 243, 243, 243, 262, 262, 268, 268, 268, 268, 368, 368, 373, 373, 373, 373, 411, 411, 411, 411, 420, 420, 459, 459, 459, 459, 492, 492, 492, 492, 514, 514, 544, 544, 574, 574, 602, 602, 602, 602, 622, 622, 694, 694, 735, 735, 735, 735, 942, 942, 955, 955, 955, 955, 1023, 1023, 1023, 1023, 1051, 1051, 1051, 1051, 1074, 1074, 1191, 1191], "L": [86, 86, 104, 104, 111, 111, 116, 116, 120, 120, 123, 123, 131, 131, 145, 145, 169, 169, 179, 179, 201, 201, 207, 207, 219, 219, 232, 232, 264, 264, 288, 288, 303, 303, 324, 324, 357, 357, 386, 386, 400, 400, 405, 405, 432, 432, 459, 459, 478, 478, 492, 492, 505, 505, 514, 514, 547, 547, 558, 558, 599, 599, 619, 619, 632, 632, 663, 663, 720, 720, 756, 756, 941, 941, 953, 953, 977, 977, 1029, 1029, 1039, 1039, 1046, 1046, 1058, 1058, 1066, 1066, 1159, 1159]}, "dispersion_cm-1": {"(ζ, 0, 0)": {"ζ = 0": [0, 0, 0, 90, 90, 109, 109, 114, 120, 120, 131, 132, 133, 135, 135, 145, 156, 157, 179, 179, 198, 198, 200, 248, 248, 249, 249, 254, 262, 265, 265, 297, 297, 301, 301, 323, 367, 377, 403, 403, 404, 408, 414, 418, 434, 445, 448, 448, 463, 463, 466, 474, 474, 481, 522, 522, 544, 544, 561, 566, 576, 604, 624, 630, 630, 641, 648, 711, 731, 731, 738, 790, 939, 939, 941, 943, 986, 1014, 1014, 1017, 1017, 1026, 1030, 1038, 1052, 1070, 1070, 1096, 1105, 1205], "ζ = 1/4*": [51, 67, 72, 90, 100, 102, 109, 116, 121, 124, 124, 129, 132, 135, 136, 140, 142, 151, 178, 183, 187, 189, 214, 216, 235, 250, 251, 262, 263, 269, 272, 301, 308, 310, 316, 333, 345, 362, 368, 386, 400, 407, 413, 429, 436, 442, 447, 456, 459, 464, 483, 485, 490, 492, 519, 535, 535, 544, 562, 574, 581, 596, 599, 633, 642, 648, 657, 675, 726, 732, 741, 781, 939, 941, 942, 947, 984, 1014, 1015, 1015, 1028, 1034, 1037, 1039, 1049, 1071, 1074, 1088, 1107, 1195], "ζ = 1/2": [45, 76, 81, 107, 108, 110, 111, 114, 119, 122, 122, 127, 131, 131, 132, 146, 146, 156, 160, 162, 193, 209, 218, 221, 241, 246, 252, 255, 256, 263, 275, 300, 314, 314, 320, 328, 334, 354, 371, 381, 400, 401, 403, 426, 427, 447, 448, 452, 461, 462, 485, 494, 506, 511, 517, 538, 547, 555, 555, 567, 586, 588, 615, 623, 634, 635, 666, 666, 716, 723, 749, 774, 939, 941, 942, 954, 983, 1014, 1015, 1016, 1031, 1037, 1037, 1051, 1051, 1071, 1078, 1080, 1107, 1185]}, "(ζ, ζ, 0)": {"ζ = 0": [0, 0, 0, 90, 90, 109, 109, 114, 120, 120, 131, 132, 133, 135, 135, 145, 156, 157, 179, 179, 198, 198, 200, 248, 248, 249, 249, 254, 262, 265, 265, 297, 297, 301, 301, 323, 367, 377, 403, 403, 404, 408, 414, 418, 434, 445, 448, 448, 463, 463, 466, 474, 474, 481, 522, 522, 544, 544, 561, 566, 576, 604, 624, 630, 630, 641, 648, 711, 731, 731, 738, 790, 939, 939, 941, 943, 986, 1014, 1014, 1017, 1017, 1026, 1030, 1038, 1052, 1070, 1070, 1096, 1105, 1205], "ζ = 1/3*": [59, 59, 104, 104, 104, 105, 111, 117, 117, 120, 120, 127, 132, 132, 136, 136, 137, 170, 193, 193, 200, 201, 215, 215, 218, 218, 235, 259, 259, 271, 272, 272, 314, 326, 340, 340, 351, 355, 355, 378, 386, 386, 402, 441, 441, 449, 449, 449, 460, 460, 486, 501, 501, 503, 535, 536, 536, 556, 556, 577, 578, 578, 602, 633, 653, 653, 654, 654, 719, 726, 753, 753, 940, 940, 954, 958, 958, 1015, 1015, 1034, 1034, 1036, 1037, 1044, 1065, 1065, 1075, 1075, 1105, 1183], "ζ = 1/2": [45, 76, 81, 107, 108, 110, 111, 114, 119, 122, 122, 127, 131, 131, 132, 146, 146, 156, 160, 162, 193, 209, 218, 221, 241, 246, 252, 255, 256, 263, 275, 300, 314, 314, 320, 328, 334, 354, 371, 381, 400, 401, 403, 426, 427, 447, 448, 452, 461, 462, 485, 494, 506, 511, 517, 538, 547, 555, 555, 567, 586, 588, 615, 623, 634, 635, 666, 666, 716, 723, 749, 774, 939, 941, 942, 954, 983, 1014, 1015, 1016, 1031, 1037, 1037, 1051, 1051, 1071, 1078, 1080, 1107, 1185]}, "(0, 0, ζ)": {"ζ = 0": [0, 0, 0, 90, 90, 109, 109, 114, 120, 120, 132, 133, 133, 135, 135, 145, 150, 156, 179, 179, 198, 198, 200, 248, 248, 249, 249, 256, 262, 265, 265, 297, 297, 301, 301, 323, 367, 377, 403, 403, 408, 408, 418, 427, 434, 434, 445, 448, 448, 463, 463, 474, 474, 522, 522, 544, 544, 558, 561, 561, 566, 576, 624, 630, 630, 641, 657, 711, 731, 731, 738, 738, 939, 939, 941, 943, 986, 986, 1014, 1014, 1017, 1017, 1030, 1030, 1052, 1070, 1070, 1105, 1167, 1205], "ζ = 1/4*": [38, 38, 79, 103, 103, 109, 109, 115, 119, 119, 129, 134, 134, 143, 143, 143, 152, 156, 161, 161, 198, 198, 206, 246, 246, 248, 248, 258, 262, 266, 266, 274, 274, 294, 334, 334, 367, 373, 402, 402, 406, 406, 416, 420, 420, 425, 454, 454, 462, 462, 473, 479, 479, 509, 509, 542, 544, 547, 570, 575, 577, 577, 622, 622, 623, 628, 674, 707, 732, 732, 737, 737, 942, 943, 943, 943, 973, 973, 1019, 1019, 1024, 1024, 1033, 1033, 1058, 1065, 1065, 1094, 1176, 1201], "ζ = 1/2": [79, 79, 79, 79, 116, 116, 119, 119, 119, 119, 134, 134, 142, 142, 142, 142, 155, 155, 177, 177, 177, 177, 237, 237, 243, 243, 243, 243, 262, 262, 268, 268, 268, 268, 368, 368, 373, 373, 373, 373, 411, 411, 411, 411, 420, 420, 459, 459, 459, 459, 492, 492, 492, 492, 514, 514, 544, 544, 574, 574, 602, 602, 602, 602, 622, 622, 694, 694, 735, 735, 735, 735, 942, 942, 955, 955, 955, 955, 1023, 1023, 1023, 1023, 1051, 1051, 1051, 1051, 1074, 1074, 1191, 1191]}}, "density_of_states": {"bin_width_cm-1": 100, "percent_of_modes": [4, 20, 12, 10, 13, 11, 7, 4, 0, 6, 12, 2, 0]}, "mean_frequency_cm-1": 491, "mean_frequency_by_element_cm-1": {"K": 126, "Si": 576, "O": 534}, "debye_temperature_of_the_mean_frequency_K": 942, "widest_gap_cm-1": 149, "branch_groups": [{"branches": 72, "range_cm-1": [0, 790], "kinetic_energy_percent": {"O": 57, "Si": 27, "K": 17}}, {"branches": 18, "range_cm-1": [939, 1205], "kinetic_energy_percent": {"O": 73, "Si": 27}}], "zero_point_energy_meV_per_atom": 91.3, "vibrational_free_energy_meV_per_atom": {"50 K": 91, "100 K": 90, "200 K": 83, "298 K": 69, "600 K": -3, "1000 K": -150}, "vibrational_entropy_J_per_K_mol_atoms": {"50 K": 0.9, "100 K": 3.9, "200 K": 10.2, "298 K": 15.9, "600 K": 29.2, "1000 K": 40.8}, "isochoric_heat_capacity_J_per_K_mol_atoms": {"50 K": 2.4, "100 K": 6.4, "200 K": 12.2, "298 K": 16.1, "600 K": 21.6, "1000 K": 23.6}, "isochoric_specific_heat_at_298_K_J_per_g_K": 0.723, "mean_on_site_force_constant_N_per_m": {"K": 40, "Si": 692, "O": 364}, "rms_displacement_along_one_axis_at_298_K_Å": {"K": 0.116, "Si": 0.062, "O": 0.088}, "rms_displacement_along_one_axis_at_0_K_Å": {"K": 0.06, "Si": 0.04, "O": 0.056}, "rms_displacement_by_axis_at_298_K_Å": {"K": {"c": 0.113, "perpendicular to c": 0.117}, "Si": {"c": 0.062, "perpendicular to c": 0.062}, "O": {"c": 0.094, "perpendicular to c": 0.085}}}, "measured": ["Measured on K2Si4O9 (A): heat capacity 71.877 cal/(mol K) (298 K).", "Measured on K2Si4O9 (P-1): highest zone-centre phonon 1154 cm⁻¹ (powder, micro-Raman).", "Measured on K2Si4O9 (phase not stated): standard entropy 265.8 J/(mol K) (298 K).", "Measured on K2Si4O9 (A): standard entropy 63.5 cal/(mol K), or 17.7 J/(K·mol of atoms) (298 K)."], "structure": {"cell": {"a": 6.615, "c": 9.532}, "sites": [["K", "4f", "1/3", "2/3", 0.0569], ["Si", "2b", 0, 0, 0], ["Si", "6h", 0.3652, 0.1307, 0.25], ["O", "6h", 0.4907, 0.4173, 0.25], ["O", "12i", 0.0212, 0.7896, 0.6061]], "relaxed_in": "r²SCAN", "starting_structure": "a measured one from the Crystallography Open Database"}, "ground_state": {"method": "r²SCAN", "program": "dft", "energy_above_hull_meV_per_atom": 0, "magnetic_order": "none"}, "notes_on_the_results": {"notes": ["The optical frequencies at Γ are without the shift of the longitudinal modes, which takes none above the highest.", "The zone's boundary is listed only where a wave doubles the cell. The softest mode there has 79% of its kinetic energy on O and 18% on Si. O moves furthest."]}, "run_times": {"this_property": ["r²SCAN single point (30 atoms, 48 k-points): 22 s on 4 vCPUs (AMD EPYC).", "r²SCAN single point, 76 runs: from 9 s (30 atoms, 48 k-points) to 32 s (60 atoms, 24 k-points) on 16 vCPUs (AMD EPYC), summing to 23 min.", "r²SCAN DFPT permittivity and Born charges with their ground state (30 atoms, 48 k-points, further k-points of its own for the field's response): 9 s on 16 vCPUs (AMD EPYC).", "phonopy, phonon spectrum and thermal properties from given force constants (30 atoms): 8 s on 4 vCPUs (AMD EPYC).", "phonopy, phonon density of states from given force constants (30 atoms): 4 s on 4 vCPUs (AMD EPYC).", "phonopy, phonon dispersion from given force constants (30 atoms): 3 s on 4 vCPUs (AMD EPYC).", "Together these used 6.1 vCPU-hours."]}}